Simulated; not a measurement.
{"formula": "Bi3OsO7", "space_group": "P2_1", "property": "magnetic ground state among collinear orders", "method": {"name": "r²SCAN", "program": "dft", "known_error": "On insulators without a U in our tests, it told rightly whether a magnet has a net moment or is an antiferromagnet in 124 of 135, missed measured ordered moments by 0.4 μB on average, and gave an order to 9 of 22 that really have none. Its competing phases and elements may have used any of our builds. Put on one zero, their energies agreed within 0.13 meV per atom in nine of ten, but about one magnetic run in fifty ended in another state."}, "notes": ["The moments are spins alone, and a site's is that within a sphere whose radius is about 0.4 of its atom's shortest bond. That holds only a third to three quarters of a 4d or 5d ion's spin.", "A label such as O1 counts that element's sites, in the structure's order.", "The values with spin–orbit coupling rest on a further run, with no atom moved and the spins started along c. All the others leave it out.", "With spin–orbit coupling a gap in r²SCAN is usually too narrow, so it needn't be nearer the real one than the gap without.", "The magnetic orders were compared without spin–orbit coupling, which is strong on Os, and can change which is lowest."], "caution": "Some of these results are doubtful; see the notes after them.", "structure": {"cell": {"a": 6.648, "b": 7.535, "c": 6.67, "beta": 107.87}, "sites": [["Bi", "2a", 0.0006, 0, 0.0201], ["Bi", "2a", 0.4644, 0.2436, 0.9533], ["Bi", "2a", 0.4797, 0.9945, 0.4927], ["Os", "2a", 0.0014, 0.7418, 0.5011], ["O", "2a", 0.0208, 0.7795, 0.7937], ["O", "2a", 0.0469, 0.9918, 0.4538], ["O", "2a", 0.0673, 0.2064, 0.8087], ["O", "2a", 0.3049, 0.7077, 0.5677], ["O", "2a", 0.315, 0.2759, 0.5841], ["O", "2a", 0.3599, 0.9789, 0.1298], ["O", "2a", 0.3628, 0.5359, 0.1473]], "relaxed_in": "r²SCAN", "starting_structure": "a calculated one from the Alexandria database"}, "values": {"magnetic_order": "antiferromagnetic", "kind_of_order_is_decided_in_this_method": true, "net_moment_μB_per_formula_unit": 0.0, "site_moments_μB": {"Os": [1.15, -1.15], "O1": [0.13, -0.13], "O4": [0.12, -0.12], "O3": [0.07, -0.07]}, "with_spin_orbit": {"sizes_of_spin_moments_μB": {"Os": 1.07}}, "without_it_on_the_same_k_points": {"sizes_of_spin_moments_μB": {"Os": 1.15}}, "list_of_orders_from_another_structure_or_filling": [{"order": "the ground state's order (spins opposed in all of the Os–Os pairs at 3.75 Å and half at 6.66 Å)", "energy_meV_per_magnetic_atom": -204}, {"order": "spins opposed in all of the Os–Os pairs at 3.75 Å and all at 6.66 Å", "energy_meV_per_magnetic_atom": -202}, {"order": "spins opposed in all of the Os–Os pairs at 3.75 Å and none at 6.66 Å", "energy_meV_per_magnetic_atom": -189}, {"order": "spins opposed in half of the Os–Os pairs at 3.75 Å and half at 6.66 Å", "energy_meV_per_magnetic_atom": -120}, {"order": "parallel spins", "energy_meV_per_magnetic_atom": 0}]}, "ground_state": {"method": "r²SCAN", "program": "dft", "energy_above_hull_meV_per_atom": 16}, "notes_on_the_results": {"notes": ["By their coarse meshes of k-points, the list's energies can be several meV off.", "The runs in the list of orders had another structure, spin state or filling of the orbitals than the ground state, so their energies don't measure the coupling of its spins.", "The crystal's relaxation began in space group C222_1 with 22 atoms in the primitive cell, and didn't keep that symmetry.", "Spins are opposed in all of the Os–Os pairs at 3.77 Å. The pairs that O bridges at over 140° are Os–O–Os at 3.77 Å (150°), all opposed.", "This is the lowest state found from 11 collinear starts. The list's distances and energies, per Os, are from rougher runs with fewer k-points, on the structure to which parallel spins first relaxed. With the two compared states relaxed and with the full k-points, this state lies 214 meV per Os below parallel spins. The list leaves out further states, from −118 up. In the list, the state at 0 is a metal.", "Parallel spins gain 45 meV per Os by a distortion that changes the crystal's symmetry, to which an opposed order led, and the comparison allows for that.", "The ground state's band edges weren't searched for again with spin–orbit coupling, so its gap with that may be too wide.", "Without a U, the gap in r²SCAN of a compound with moments on an open d shell can be several times too narrow."]}}